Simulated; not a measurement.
{"formula": "La2AuZn3", "space_group": "Pmm2", "property": "optical response and colour of a metal", "method": {"name": "r²SCAN", "program": "dft", "known_error": "In our tests on 21 metals, its reflectance near 633 nm missed the measured one by 4 percentage points in the median, but by 19 to 28 in copper, TiN and AuAl₂, and in an earlier test by 38 in VN."}, "notes": ["The spectrum is that of independent particles, without local fields or spin–orbit coupling. The free electrons' damping isn't calculated, but taken as 0.1 eV. The transitions between bands are smeared by 0.1 eV, and their lifetimes, which would smooth peaks and dips, are left out.", "A reflectance is a flat surface's at normal incidence, and the colour is that of its mirror reflection in daylight. They and ε are means over polarisations. The film is free-standing and has that mean ε, and the sunlight is AM1.5G. The sphere is far smaller than the wavelength, and a value for a range is a mean over photon energy.", "r²SCAN misplaces the f levels of La, so the transitions from or to them are unreliable.", "The lowest plasmon is taken as the first energy at which ε₁ rises through zero with an ε₂ under 2, or under 5 if that zero is sharp. The strongest peak of energy loss can lie far higher. Over 8 eV ε₁ often grazes zero, so the plasmon can be many eV wide, and another zero could have counted. Its energy hasn't been tested against measurement."], "values": {"unscreened_plasma_energy_of_free_electrons_eV": 3.72, "least_unscreened_plasma_energy_over_polarisations_eV": 3.57, "polarisation_of_plasmon_and_onset": "none, as they are those of the mean ε", "lowest_plasmon_eV": 12.22, "interband_onset_eV": null, "reflectance_percent": {"450 nm": 51, "550 nm": 63, "633 nm": 63, "650 nm": 64}, "permittivity_at_633_nm": {"ε1": -8.4, "ε2": 13}, "interband_ε2": {"0.5 eV": 96, "0.75 eV": 55, "1 eV": 38, "1.25 eV": 29, "1.5 eV": 22, "2 eV": 13, "3 eV": 6.2, "5 eV": 7.1}, "plasmonic_quality_−ε1/ε2_at_633_nm": 0.63, "colour_CIELAB": {"L*": 83, "a*": -4, "b*": 10, "C*": 10}, "sunlight_absorbed_by_an_opaque_piece_percent": 34, "daylight_through_a_10_nm_film_percent": 34, "width_of_hyperbolic_range_eV": 0.0, "absorption_of_a_small_sphere_in_water_um2_per_um3": {"400 to 700 nm": 29, "700 to 1350 nm": 4.7}, "mean_interband_ε2_from_800_to_2500_nm": 43}, "structure": {"cell": {"a": 3.792, "b": 4.568, "c": 8.011}, "sites": [["La", "1a", 0, 0, 0], ["La", "1b", 0, 0.5, 0.4899], ["Au", "1c", 0.5, 0, 0.3323], ["Zn", "1c", 0.5, 0, 0.6704], ["Zn", "1d", 0.5, 0.5, 0.1528], ["Zn", "1d", 0.5, 0.5, 0.8263]], "relaxed_in": "r²SCAN", "starting_structure": "a guess, made by putting other elements into a known structure and scaling its cell"}, "ground_state": {"method": "r²SCAN", "program": "dft", "energy_above_hull_meV_per_atom": 15, "magnetic_order": "none"}, "notes_on_the_results": {"notes": ["The free electrons' plasma energy is 3.72 eV (3.8 along a, 3.6 along b and 3.7 along c). The mean ε₁ first rises through zero at 3.57 eV, but with an ε₂ of 5.4 that is too damped to count as a plasmon. The lowest zero that is sharp, or has little loss, is the plasmon at 12.22 eV.", "Up to 8 eV, the mean ε₂ of the transitions between bands has a local peak of 7.9 at 4.5 eV. It is already over 1 at 0.3 eV, the lowest energy that is looked at, so no onset is given. A clear window, in which it stays under 1 just above the plasmon, is looked for only where the plasmon lies under 5 eV.", "At 633 nm, depending on the polarisation, it reflects 66% along a, 64% along b and 58% along c, a contrast of 7 points by the unrounded values.", "Between 0.5 and 5 eV, a small sphere of it in water absorbs with its most prominent peak at 3.15 eV, where its cross-section for each volume is 52 μm² per μm³ and ε is −1.9 + 5.3i for the polarisation that absorbs most. By 5 eV that cross-section has risen further, to 69. The sphere's plasmon needs ε₁ near −3.5 and a small ε₂.", "From 4.27 eV to 4.83 eV, ε₁ is negative for one polarisation and positive for another, and that is the widest of several such stretches. But to count as hyperbolic it has to be larger in size than ε₂ in both, and no such range is 0.05 eV wide. Within that stretch it comes nearest at 4.53 eV, where ε is −1.2 + 6.9i along a, 1.6 + 8.4i along b and 0.94 + 8.6i along c."]}, "run_times": {"this_property": ["r²SCAN single point with independent-particle optics (6 atoms, 432 k-points, 216-point k-mesh for the optics, 105 bands, k·p interpolation between the k-points): 3.1 min on 4 vCPUs (Intel Xeon)."]}}